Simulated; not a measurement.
{"formula": "Sr3HfV2O9", "space_group": "C2", "property": "electronic permittivity and Born charges", "method": {"name": "HSE06 perturbation theory, with the ions held, on the structure from r²SCAN+U (U = 1 eV on V), in its magnetic order", "program": "dft", "known_error": "In our tests of HSE06 on 15 magnetic insulators, beside four in which it gave no value or didn't finish, the electronic permittivity was typically 6% from the measured one, and no crystal's mean error was much over 10%, except in two compounds of Eu, whose values were 20 and 51% too high."}, "notes": ["The indices and the reflectance, at normal incidence, hold well below the gap and above the vibrations, and the polarisability is by Clausius and Mossotti's relation. A single permittivity is a mean over directions, and the single index and the reflectance follow from the mean electronic permittivity. The principal indices are listed lowest first, and the birefringence is their spread.", "Tensors have x along a and y in the plane of a and b, and a Born tensor is that of the atom at its site's listed position, with a row for each direction of the field. An element's sites are numbered in the structure's order.", "The structure's stability wasn't tested in HSE06.", "The values leave out spin–orbit coupling.", "The remaining notes are on the crystal's structure and ground state.", "r²SCAN+U can choose the wrong magnetic order, or give one to a crystal that really has none.", "A U can give moments to a compound with one d electron that really has none, as it does the metal SrVO₃, and VO₂, whose ions really pair.", "With a U, an order of the d orbitals can distort a crystal far more than it really does."], "caution": "Some of these results are doubtful; see the notes after them.", "structure": {"cell": {"a": 9.714, "b": 5.549, "c": 6.838, "beta": 90.98}, "sites": [["Sr", "2a", 0, 0, 0], ["Sr", "4c", 0.1658, 0.5008, 0.3278], ["Hf", "2b", 0, 0.0014, 0.5], ["V", "4c", 0.1664, 0.5032, 0.8401], ["O", "2a", 0, 0.4882, 0], ["O", "4c", 0.0863, 0.7483, 0.6791], ["O", "4c", 0.0892, 0.2658, 0.6732], ["O", "4c", 0.1697, 0.0034, 0.3262], ["O", "4c", 0.2499, 0.718, 0.0044]], "relaxed_in": "r²SCAN+U (U = 1 eV on V)", "starting_structure": "a calculated one from the Alexandria database"}, "values": {"electronic_permittivity": 4.9, "refractive_index": 2.21, "principal_refractive_indices": [2.193, 2.215, 2.236], "birefringence": 0.043, "reflectance_below_the_gap": 0.143, "electronic_polarisability_Å3_per_formula_unit": 24.9, "electronic_permittivity_tensor": [[4.87, 0, 0.09], [0, 4.9, 0], [0.09, 0, 4.94]], "born_charges_e": [{"site": "Sr1", "mean": 2.53, "tensor": [[2.62, 0, -0.05], [0, 2.67, 0], [0.09, 0, 2.3]]}, {"site": "Sr2", "mean": 2.57, "tensor": [[2.51, -0.07, 0.07], [-0.06, 2.5, 0.15], [-0.01, -0.12, 2.69]]}, {"site": "Hf", "mean": 6.39, "tensor": [[6.13, 0, 0.14], [0, 6.29, 0], [0.17, 0, 6.76]]}, {"site": "V", "mean": 6.02, "tensor": [[5.97, 0.49, 0.36], [0.54, 6.09, 0.78], [0.33, 0.62, 5.99]]}, {"site": "O1", "mean": -2.78, "tensor": [[-4.05, 0, 1.51], [0, -1.69, 0], [1.39, 0, -2.61]]}, {"site": "O2", "mean": -2.83, "tensor": [[-2.24, 0.84, -0.79], [0.86, -3.34, 1.33], [-0.79, 1.29, -2.92]]}, {"site": "O3", "mean": -3.13, "tensor": [[-2.46, -0.93, -0.85], [-0.98, -3.66, -1.46], [-0.92, -1.51, -3.26]]}, {"site": "O4", "mean": -2.83, "tensor": [[-3.75, 0.02, 1.35], [0.02, -1.87, 0.01], [1.39, 0, -2.89]]}, {"site": "O5", "mean": -2.85, "tensor": [[-2.38, -1.06, -0.93], [-1.0, -3.36, -1.36], [-0.83, -1.28, -2.83]]}]}, "ground_state": {"method": "r²SCAN+U", "program": "dft", "energy_above_hull_meV_per_atom": 19, "magnetic_order": "antiferromagnetic"}, "notes_on_the_results": {"notes": ["Where the gap without exact exchange is narrow or closed, as it is here, HSE06's electronic permittivity can be far off.", "The remaining notes are on the crystal's structure and ground state.", "The crystal's relaxation began in space group P-3m1 with 15 atoms in the primitive cell, and didn't keep that symmetry."]}, "run_times": {"this_property": ["HSE06 single point (30 atoms, 24 k-points, spin-polarised): 11 min on 16 vCPUs (AMD EPYC).", "HSE06 DFPT permittivity and Born charges with their ground state (30 atoms, 24 k-points, further k-points of its own for the field's response, spin-polarised): 28 min on 32 vCPUs (Intel Xeon).", "Together these used 18 vCPU-hours."]}}